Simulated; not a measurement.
{"material": "β-In₀.₅Ga₁.₅O₃/β-Al₀.₇₅In₀.₅Ga₀.₇₅O₃ on β-Al₀.₇₅In₀.₅Ga₀.₇₅O₃(−201)", "family": "junctions of β-Ga₂O₃'s alloys", "design": {"substrate": "beta-Al0.75In0.5Ga0.75O3", "face": "-201", "first": "beta-In0.5Ga1.5O3", "second": "beta-Al0.75In0.5Ga0.75O3"}, "junction": "β-In₀.₅Ga₁.₅O₃/β-Al₀.₇₅In₀.₅Ga₀.₇₅O₃ on β-Al₀.₇₅In₀.₅Ga₀.₇₅O₃(−201)", "structure": "β-gallia", "substrate": "β-Al₀.₇₅In₀.₅Ga₀.₇₅O₃", "face": "(−201)", "method": {"program": "dft", "version": "0.2.0 for most permittivities and relaxations of superlattices", "settings": "PAW at 520 eV. Each layer is relaxed in r²SCAN as a strained bulk crystal. Its band edges are those of a dielectric-dependent hybrid, which is PBE0 with its share of exact exchange set once to the inverse of the layer's electronic permittivity in r²SCAN. r²SCAN adds the shifts from a finer k-mesh and from spin–orbit coupling. The potentials at the atoms of an r²SCAN superlattice line up the two layers, whose middles are held while the interfaces relax, and the barriers are the mean of its two interfaces'."}, "check_against_measurements": {"summary": "The barrier for electrons was compared with 10 measured junctions of β-(Al,Ga)₂O₃ on β-Ga₂O₃ (Bhuiyan et al., 2020, 2021 and 2023; Wakabayashi et al., 2018), each a valence offset from photoemission plus measured gaps, with up to 52% Al, which was rounded to eighths. Its mean error was 0.07 eV in a value and 0.12 eV in a change between two junctions, but nine of the ten come from one laboratory and are uncertain by 0.15 to 0.2 eV, and four are on (100), which isn't offered here since its calculated value depends by up to 0.2 eV on where the alloy's cell is cut. The barrier for holes, on which the type of alignment rests, failed its check, and the face's effect, alloys with In or more Al, other substrates and the gaps are unchecked.", "properties": {"barrier for electrons": {"bar": "met", "least_change_taken_as_resolved": "0.2 eV"}}, "failed": {"barrier for holes": "an error in a change of 0.133 eV, against a bar of 0.06 and 0.125 for predicting no change"}}, "warnings": "An alloy is one small ordered cell, the interfaces are undoped, and the atoms don't vibrate. Whether a layer could be grown, or would relax its strain, separate or take another structure, is untested.", "definitions": "The barrier for electrons is the second layer's conduction edge less the first's, and that for holes is the first's valence edge less the second's. Of the four methods, the last is the result, and the only one that the check against measurements speaks of. The substrate only sets the lattice in the plane. Strain is positive under tension, against a lattice that in an alloy is interpolated linearly between calculated ones.", "barriers_from_the_first_layer_into_the_second_eV": {"r²SCAN": {"electrons": 0.338, "holes": -0.097}, "HSE06": {"electrons": 0.288, "holes": -0.096}, "dielectric-dependent hybrid": {"electrons": 0.364, "holes": 0.051}, "that hybrid with spin–orbit coupling": {"electrons": 0.364, "holes": 0.051}}, "calculated_alignment": "between straddling and staggered, as one barrier is under 0.1 eV", "layers": [{"material": "β-In₀.₅Ga₁.₅O₃", "is_an_ordered_model_of_an_alloy": true, "strains_along_the_cell_vectors_in_the_plane_percent": [-1.37, -1.56], "principal_strains_in_the_plane_percent": [-1.56, -1.37], "strain_along_the_growth_percent": 1.51, "mean_bonds_A": {"In–O": 2.14, "Ga–O": 2.017, "Ga–O in tetrahedra": 1.845}, "electronic_permittivity_r2scan": 3.83, "share_of_exact_exchange": 0.261, "orbitals_of_the_edges_r2scan": {"valence": {"O 2p": 0.978, "Ga 4p": 0.009, "Ga 3d": 0.005}, "conduction": {"O 2s": 0.299, "O 2p": 0.024, "In 5s": 0.193, "Ga 4s": 0.466, "Ga 4p": 0.013}}, "gap_eV": {"r²SCAN": 2.594, "HSE06": 3.713, "dielectric-dependent hybrid": 4.54, "that hybrid with spin–orbit coupling": 4.542}, "structure_before_relaxing_A": {"symbols": ["O", "O", "O", "O", "O", "O", "O", "O", "O", "O", "O", "O", "In", "Ga", "In", "Ga", "Ga", "Ga", "Ga", "Ga"], "cell": [[15.048914, 0.0, 0.0], [0.0, 3.084, 0.0], [3.529069, 0.0, 4.81106]], "positions": [[3.36927, 0.0, 1.044], [10.893727, 1.542, 1.044], [13.342238, 0.0, 1.058433], [5.817781, 1.542, 1.058433], [8.399465, 0.0, 1.274931], [15.923922, 1.542, 1.274931], [10.178518, 0.0, 3.536129], [2.654061, 1.542, 3.536129], [5.235745, 0.0, 3.752627], [12.760202, 1.542, 3.752627], [15.208713, 0.0, 3.76706], [7.684256, 1.542, 3.76706], [5.137805, 0.0, 0.028866], [12.662262, 1.542, 0.028866], [13.440178, 0.0, 4.782194], [5.915721, 1.542, 4.782194], [15.053203, 0.0, 1.852258], [7.528746, 1.542, 1.852258], [3.52478, 0.0, 2.958802], [11.049237, 1.542, 2.958802]]}, "structure_after_relaxing_A": {"symbols": ["O", "O", "O", "O", "O", "O", "O", "O", "O", "O", "O", "O", "In", "Ga", "In", "Ga", "Ga", "Ga", "Ga", "Ga"], "cell": [[15.048914, 0.0, 0.0], [0.0, 3.084, 0.0], [3.474922, 0.0, 4.84075]], "positions": [[3.213246, 0.0, 1.097796], [11.037613, 1.542, 1.049043], [13.429413, -0.0, 0.988301], [5.789466, 1.542, 1.229883], [8.289938, -0.0, 1.372224], [15.867061, 1.542, 1.299176], [10.233899, -0.0, 3.468525], [2.656775, 1.542, 3.541574], [5.094423, -0.0, 3.852448], [12.734371, 1.542, 3.610866], [15.31059, -0.0, 3.742953], [7.486223, 1.542, 3.791706], [5.112023, -0.0, 0.005388], [12.795077, 1.542, -0.025895], [13.411813, -0.0, 4.835362], [5.72876, 1.542, 4.866644], [15.052534, -0.0, 1.88084], [7.44673, 1.542, 1.94444], [3.471302, -0.0, 2.959909], [11.077106, 1.542, 2.89631]]}}, {"material": "β-Al₀.₇₅In₀.₅Ga₀.₇₅O₃", "is_an_ordered_model_of_an_alloy": true, "strains_along_the_cell_vectors_in_the_plane_percent": [0.0, 0.0], "principal_strains_in_the_plane_percent": [0.0, 0.0], "strain_along_the_growth_percent": 0.19, "mean_bonds_A": {"In–O": 2.14, "Al–O": 1.976, "Al–O in tetrahedra": 1.802, "Ga–O in tetrahedra": 1.841}, "electronic_permittivity_r2scan": 3.53, "share_of_exact_exchange": 0.283, "orbitals_of_the_edges_r2scan": {"valence": {"O 2p": 0.97, "Al 3p": 0.011, "Ga 4p": 0.005}, "conduction": {"O 2s": 0.272, "O 2p": 0.106, "In 5s": 0.235, "In 5p": 0.016, "Al 3s": 0.092, "Al 3p": 0.006, "Ga 4s": 0.267, "Ga 4p": 0.006}}, "gap_eV": {"r²SCAN": 2.835, "HSE06": 3.904, "dielectric-dependent hybrid": 4.955, "that hybrid with spin–orbit coupling": 4.957}, "structure_before_relaxing_A": {"symbols": ["O", "O", "O", "O", "O", "O", "O", "O", "O", "O", "O", "O", "In", "Al", "In", "Al", "Al", "Ga", "Ga", "Ga"], "cell": [[15.048914, 0.0, 0.0], [0.0, 3.084, 0.0], [3.455896, 0.0, 4.711415]], "positions": [[3.353391, 0.0, 1.022377], [10.877848, 1.542, 1.022377], [13.32614, 0.0, 1.036511], [5.801683, 1.542, 1.036511], [8.380074, 0.0, 1.248525], [15.904531, 1.542, 1.248525], [10.124736, 0.0, 3.46289], [2.600279, 1.542, 3.46289], [5.178669, 0.0, 3.674904], [12.703126, 1.542, 3.674904], [15.151418, 0.0, 3.689038], [7.626961, 1.542, 3.689038], [5.137366, 0.0, 0.028268], [12.661823, 1.542, 0.028268], [13.367444, 0.0, 4.683147], [5.842987, 1.542, 4.683147], [15.025032, 0.0, 1.813895], [7.500575, 1.542, 1.813895], [3.479778, 0.0, 2.89752], [11.004235, 1.542, 2.89752]]}, "structure_after_relaxing_A": {"symbols": ["O", "O", "O", "O", "O", "O", "O", "O", "O", "O", "O", "O", "In", "Al", "In", "Al", "Al", "Ga", "Ga", "Ga"], "cell": [[15.048914, 0.0, 0.0], [0.0, 3.084, 0.0], [3.494839, 0.0, 4.720564]], "positions": [[3.14277, 0.0, 1.072826], [11.17286, 1.542, 1.003584], [13.524986, -0.0, 0.927576], [5.766944, 1.542, 1.174625], [8.30814, 0.0, 1.329552], [15.851182, 1.542, 1.266978], [10.226531, -0.0, 3.366419], [2.638506, 1.542, 3.485523], [5.074484, 0.0, 3.829403], [12.75805, 1.542, 3.551724], [15.380001, -0.0, 3.596582], [7.385471, 1.542, 3.708648], [5.039123, 0.0, -0.014775], [12.844232, 1.542, -0.005639], [13.514876, -0.0, 4.710899], [5.701887, 1.542, 4.771973], [15.109181, -0.0, 1.789042], [7.434282, 1.542, 1.858262], [3.459353, 0.0, 2.928656], [11.104676, 1.542, 2.853784]]}}], "superlattice": {"thicknesses_A": {"β-Al₀.₇₅In₀.₅Ga₀.₇₅O₃": 14.2, "β-In₀.₅Ga₁.₅O₃": 14.5}, "atoms_held": [1, 4, 7, 10, 13, 16, 19, 22, 25, 28, 31, 34, 37, 40, 43, 46, 49, 52, 55, 58, 61, 64, 67, 70, 73, 76, 79, 82, 85, 88, 91, 94, 97, 100, 103, 106, 109, 112, 115, 118], "structure_before_relaxing_A": {"symbols": ["O", "O", "O", "O", "O", "O", "O", "O", "O", "O", "O", "O", "O", "O", "O", "O", "O", "O", "O", "O", "O", "O", "O", "O", "O", "O", "O", "O", "O", "O", "O", "O", "O", "O", "O", "O", "In", "In", "In", "Al", "Al", "Al", "In", "In", "In", "Al", "Al", "Al", "Al", "Al", "Al", "Ga", "Ga", "Ga", "Ga", "Ga", "Ga", "Ga", "Ga", "Ga", "O", "O", "O", "O", "O", "O", "O", "O", "O", "O", "O", "O", "O", "O", "O", "O", "O", "O", "O", "O", "O", "O", "O", "O", "O", "O", "O", "O", "O", "O", "O", "O", "O", "O", "O", "O", "In", "In", "In", "Ga", "Ga", "Ga", "In", "In", "In", "Ga", "Ga", "Ga", "Ga", "Ga", "Ga", "Ga", "Ga", "Ga", "Ga", "Ga", "Ga", "Ga", "Ga", "Ga"], "cell": [[15.048914, 0.0, 0.0], [0.0, 3.084, 0.0], [5.860369, 0.0, 28.683942]], "positions": [[3.14277, 0.0, 1.072826], [6.637609, 0.0, 5.79339], [10.132448, 0.0, 10.513954], [11.17286, 1.542, 1.003584], [14.667699, 1.542, 5.724148], [3.113624, 1.542, 10.444712], [13.524986, 0.0, 0.927576], [1.970911, 0.0, 5.64814], [5.46575, 0.0, 10.368704], [5.766944, 1.542, 1.174625], [9.261783, 1.542, 5.895189], [12.756622, 1.542, 10.615753], [8.30814, 0.0, 1.329552], [11.802979, 0.0, 6.050116], [15.297818, 0.0, 10.77068], [0.802268, 1.542, 1.266978], [4.297107, 1.542, 5.987542], [7.791946, 1.542, 10.708106], [10.226531, 0.0, 3.366419], [13.72137, 0.0, 8.086983], [17.216209, 0.0, 12.807547], [2.638506, 1.542, 3.485523], [6.133345, 1.542, 8.206087], [9.628184, 1.542, 12.926651], [5.074484, 0.0, 3.829403], [8.569323, 0.0, 8.549967], [12.064162, 0.0, 13.270531], [12.75805, 1.542, 3.551724], [16.252889, 1.542, 8.272288], [4.698814, 1.542, 12.992852], [15.380001, 0.0, 3.596582], [3.825926, 0.0, 8.317146], [7.320765, 0.0, 13.03771], [7.385471, 1.542, 3.708648], [10.88031, 1.542, 8.429212], [14.375149, 1.542, 13.149776], [10.899492, 0.0, 28.669167], [8.533962, 0.0, 4.705789], [12.028801, 0.0, 9.426353], [18.704601, 1.542, 28.678303], [1.290157, 1.542, 4.714925], [4.784996, 1.542, 9.435489], [13.514876, 0.0, 4.710899], [1.960801, 0.0, 9.431463], [5.45564, 0.0, 14.152027], [5.701887, 1.542, 4.771973], [9.196726, 1.542, 9.492537], [12.691565, 1.542, 14.213101], [15.109181, 0.0, 1.789042], [3.555106, 0.0, 6.509606], [7.049945, 0.0, 11.23017], [7.434282, 1.542, 1.858262], [10.929121, 1.542, 6.578826], [14.42396, 1.542, 11.29939], [3.459353, 0.0, 2.928656], [6.954192, 0.0, 7.64922], [10.449031, 0.0, 12.369784], [11.104676, 1.542, 2.853784], [14.599515, 1.542, 7.574348], [3.04544, 1.542, 12.294912], [13.697763, 0.0, 15.259488], [17.172685, 0.0, 20.100238], [5.598693, 0.0, 24.940988], [6.473216, 1.542, 15.210735], [9.948138, 1.542, 20.051485], [13.42306, 1.542, 24.892235], [8.865016, 0.0, 15.149993], [12.339938, 0.0, 19.990743], [15.81486, 0.0, 24.831493], [16.273983, 1.542, 15.391575], [4.699991, 1.542, 20.232325], [8.174913, 1.542, 25.073075], [3.725541, 0.0, 15.533916], [7.200463, 0.0, 20.374666], [10.675385, 0.0, 25.215416], [11.302664, 1.542, 15.460868], [14.777586, 1.542, 20.301618], [18.252508, 1.542, 25.142368], [5.669502, 0.0, 17.630217], [9.144424, 0.0, 22.470967], [12.619346, 0.0, 27.311717], [13.141292, 1.542, 17.703266], [16.616214, 1.542, 22.544016], [20.091136, 1.542, 27.384766], [15.57894, 0.0, 18.01414], [19.053862, 0.0, 22.85489], [7.47987, 0.0, 27.69564], [8.169974, 1.542, 17.772558], [11.644896, 1.542, 22.613308], [15.119818, 1.542, 27.454058], [10.746193, 0.0, 17.904645], [14.221115, 0.0, 22.745395], [17.696037, 0.0, 27.586145], [17.97074, 1.542, 17.953398], [6.396748, 1.542, 22.794148], [9.87167, 1.542, 27.634898], [15.59654, 0.0, 14.16708], [4.022548, 0.0, 19.00783], [7.49747, 0.0, 23.84858], [8.23068, 1.542, 14.135797], [11.705602, 1.542, 18.976547], [15.180524, 1.542, 23.817297], [8.847416, 0.0, 18.997054], [12.322338, 0.0, 23.837804], [15.79726, 0.0, 28.678554], [16.213277, 1.542, 19.028336], [19.688199, 1.542, 23.869086], [2.253838, 1.542, 0.025894], [10.488137, 0.0, 16.042532], [13.963059, 0.0, 20.883282], [17.437981, 0.0, 25.724032], [17.931247, 1.542, 16.106132], [6.357255, 1.542, 20.946882], [9.832177, 1.542, 25.787632], [13.955819, 0.0, 17.121601], [17.430741, 0.0, 21.962351], [5.856749, 0.0, 26.803101], [6.512709, 1.542, 17.058002], [9.987631, 1.542, 21.898752], [13.462553, 1.542, 26.739502]]}, "structure_after_relaxing_A": {"symbols": ["O", "O", "O", "O", "O", "O", "O", "O", "O", "O", "O", "O", "O", "O", "O", "O", "O", "O", "O", "O", "O", "O", "O", "O", "O", "O", "O", "O", "O", "O", "O", "O", "O", "O", "O", "O", "In", "In", "In", "Al", "Al", "Al", "In", "In", "In", "Al", "Al", "Al", "Al", "Al", "Al", "Ga", "Ga", "Ga", "Ga", "Ga", "Ga", "Ga", "Ga", "Ga", "O", "O", "O", "O", "O", "O", "O", "O", "O", "O", "O", "O", "O", "O", "O", "O", "O", "O", "O", "O", "O", "O", "O", "O", "O", "O", "O", "O", "O", "O", "O", "O", "O", "O", "O", "O", "In", "In", "In", "Ga", "Ga", "Ga", "In", "In", "In", "Ga", "Ga", "Ga", "Ga", "Ga", "Ga", "Ga", "Ga", "Ga", "Ga", "Ga", "Ga", "Ga", "Ga", "Ga"], "cell": [[15.048914, 0.0, 0.0], [0.0, 3.084, 0.0], [5.860369, 0.0, 28.683942]], "positions": [[3.187222, 0.0, 1.063053], [6.637609, 0.0, 5.79339], [10.140073, 0.0, 10.512498], [11.151396, 1.542, 0.994437], [14.667699, 1.542, 5.724148], [3.107192, 1.542, 10.445351], [13.512583, -0.0, 0.921793], [1.970911, 0.0, 5.64814], [5.455542, -0.0, 10.358232], [5.776576, 1.542, 1.163612], [9.261783, 1.542, 5.895189], [12.760167, 1.542, 10.631051], [8.312804, -0.0, 1.324849], [11.802979, 0.0, 6.050116], [15.295106, 0.0, 10.774717], [0.756063, 1.542, 1.286195], [4.297107, 1.542, 5.987542], [7.788998, 1.542, 10.709896], [10.229792, 0.0, 3.371804], [13.72137, 0.0, 8.086983], [17.20722, -0.0, 12.816158], [2.636417, 1.542, 3.476341], [6.133345, 1.542, 8.206087], [9.681781, 1.542, 12.916401], [5.075135, 0.0, 3.831394], [8.569323, 0.0, 8.549967], [12.110973, 0.0, 13.27756], [12.759118, 1.542, 3.541959], [16.252889, 1.542, 8.272288], [4.678755, 1.542, 12.995389], [15.375511, 0.0, 3.606574], [3.825926, 0.0, 8.317146], [7.259417, -0.0, 13.023597], [7.386907, 1.542, 3.70539], [10.88031, 1.542, 8.429212], [14.411908, 1.542, 13.178879], [10.939786, 0.0, 28.635315], [8.533962, 0.0, 4.705789], [12.036242, 0.0, 9.429053], [18.705217, 1.542, 28.670984], [1.290157, 1.542, 4.714925], [4.777073, 1.542, 9.427926], [13.508777, -0.0, 4.712537], [1.960801, 0.0, 9.431463], [5.396524, -0.0, 14.179427], [5.702908, 1.542, 4.770695], [9.196726, 1.542, 9.492537], [12.735854, 1.542, 14.224312], [15.078736, -0.0, 1.806629], [3.555106, 0.0, 6.509606], [7.033359, -0.0, 11.214386], [7.436999, 1.542, 1.853943], [10.929121, 1.542, 6.578826], [14.430412, 1.542, 11.324258], [3.464958, 0.0, 2.923482], [6.954192, 0.0, 7.64922], [10.503306, 0.0, 12.362256], [11.100984, 1.542, 2.842941], [14.599515, 1.542, 7.574348], [3.030045, 1.542, 12.295652], [13.656482, -0.0, 15.26849], [17.172685, 0.0, 20.100238], [5.590386, -0.0, 24.945494], [6.494436, 1.542, 15.221547], [9.948138, 1.542, 20.051485], [13.429412, 1.542, 24.891146], [8.876782, 0.0, 15.15389], [12.339938, 0.0, 19.990743], [15.824852, 0.0, 24.841505], [16.26641, 1.542, 15.402036], [4.699991, 1.542, 20.232325], [8.170652, 1.542, 25.058819], [3.722736, 0.0, 15.538196], [7.200463, 0.0, 20.374666], [10.677919, -0.0, 25.209386], [11.347691, 1.542, 15.442635], [14.777586, 1.542, 20.301618], [18.253001, 1.542, 25.139581], [5.665549, -0.0, 17.625697], [9.144424, 0.0, 22.470967], [12.630658, 0.0, 27.302443], [13.143451, 1.542, 17.713162], [16.616214, 1.542, 22.544016], [20.0408, 1.542, 27.401497], [15.578862, -0.0, 18.011711], [19.053862, 0.0, 22.85489], [7.435092, -0.0, 27.690588], [8.168678, 1.542, 17.783831], [11.644896, 1.542, 22.613308], [15.14272, 1.542, 27.450637], [10.750125, -0.0, 17.893101], [14.221115, 0.0, 22.745395], [17.760214, 0.0, 27.601283], [17.970029, 1.542, 17.955971], [6.396748, 1.542, 22.794148], [9.838509, 1.542, 27.604561], [15.559064, -0.0, 14.199385], [4.022548, 0.0, 19.00783], [7.489376, -0.0, 23.84601], [8.226564, 1.542, 14.13932], [11.705602, 1.542, 18.976547], [15.188271, 1.542, 23.824393], [8.854042, 0.0, 18.996905], [12.322338, 0.0, 23.837804], [15.857135, 0.0, 28.653255], [16.211763, 1.542, 19.029628], [19.688199, 1.542, 23.869086], [2.210767, 1.542, 0.016489], [10.517511, 0.0, 16.022386], [13.963059, 0.0, 20.883282], [17.453254, 0.0, 25.741851], [17.930001, 1.542, 16.110059], [6.357255, 1.542, 20.946882], [9.826422, 1.542, 25.761869], [13.950228, -0.0, 17.127131], [17.430741, 0.0, 21.962351], [5.803909, -0.0, 26.812854], [6.516753, 1.542, 17.070723], [9.987631, 1.542, 21.898752], [13.480359, 1.542, 26.737646]]}}, "run_times": ["r²SCAN relaxation of a strained layer in the DFT code, 2 runs (20 atoms): 23 to 35 s each on 16 vCPUs (AMD EPYC).", "r²SCAN bands and permittivity of a strained layer in the DFT code, 2 runs (20 atoms): 65 to 104 s each on 16 vCPUs (AMD EPYC, Intel Xeon).", "r²SCAN, HSE06, dielectric-dependent hybrid and spin–orbit levels of a strained layer in the DFT code, 2 runs (20 atoms): 48 to 73 s each on 16 vCPUs (AMD EPYC).", "r²SCAN relaxation of the superlattice (120 atoms): 58 s on 16 vCPUs (AMD EPYC)."]}